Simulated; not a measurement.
{"formula": "Sr5TaN4F2", "space_group": "Amm2", "property": "effective masses", "method": {"name": "r²SCAN without spin–orbit coupling or phonons, as the bare bands' conductivity masses, averaged over each edge's carriers at 300 K", "program": "The DFT code and BoltzTraP2 26.3.1", "known_error": "We have no test on magnets, whose masses depend strongly on the functional."}, "notes": ["A carrier's mass is the harmonic mean over directions.", "The distance to the next band is the least at one k-point, among the states within 0.1 eV of the edge.", "The moments are held in their order, which a real crystal may have lost at 300 K. Another order, even of nearly the same energy, can halve or double a heavy mass.", "The remaining notes are on the crystal's structure and ground state.", "r²SCAN can choose the wrong magnetic order, or give one to a crystal that really has none."], "structure": {"cell": {"a": 7.378, "b": 10.081, "c": 6.092}, "sites": [["Sr", "2a", 0, 0, 0], ["Sr", "8f", 0.2716, 0.1767, 0.4972], ["Ta", "2b", 0.5, 0, 0.0067], ["N", "4c", 0.287, 0, 0.1982], ["N", "4e", 0.5, 0.1597, 0.8194], ["F", "4d", 0, 0.2266, 0.7988]], "relaxed_in": "r²SCAN", "starting_structure": "a calculated one from the Alexandria database"}, "values": {"electron_mass_mₑ": 1.3, "electron_masses_by_direction_mₑ": {"along c": 0.92, "along b": 0.99, "along a": 3.7}, "electron_density_of_states_mass_mₑ": 1.4, "effective_density_of_conduction_states_at_300_K_per_cm3": 4.3e+19, "distance_to_the_next_conduction_band_of_its_spin_eV": 0.35, "hole_mass_mₑ": 1.5, "hole_masses_by_direction_mₑ": {"along c": 0.92, "along b": 1.4, "along a": 6.7}, "hole_density_of_states_mass_mₑ": 1.6, "effective_density_of_valence_states_at_300_K_per_cm3": 5e+19, "distance_to_the_next_valence_band_of_its_spin_eV": 1.68}, "ground_state": {"method": "r²SCAN", "program": "dft", "energy_above_hull_meV_per_atom": 70, "magnetic_order": "antiferromagnetic"}, "notes_on_the_results": {"notes": ["The magnetic cell is twice as large as the crystal's primitive cell. That folds the bands, so the next band can be the same one, brought from another wavevector.", "The remaining notes are on the crystal's structure and ground state.", "Each spin is spread over several atoms or lies between them. The spin density's absolute value adds up to 0.93 μB per formula unit, and the moments within atomic spheres, without their signs, to 0.16. The state that counts as parallel spins has a net moment of 1.00 μB per formula unit."]}, "run_times": {"this_property": ["r²SCAN single point with band energies (24 atoms, 90 k-points, bands at 30 k-points, spin-polarised): 3.1 min on 4 vCPUs (Intel Xeon).", "r²SCAN single point with band energies, 4 runs (24 atoms, 90 k-points, spin-polarised): from 1.7 min (bands at 186 k-points) to 6.1 min (bands at 320 k-points) on 16 vCPUs (Intel Xeon), summing to 14 min.", "BoltzTraP2, band interpolation and Boltzmann transport (24 atoms, 6 bands, 429 irreducible k-points): 5 s on 4 vCPUs (AMD EPYC).", "Together these used 3.8 vCPU-hours."]}}